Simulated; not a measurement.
{"formula": "Rb2NaAmCl6", "space_group": "C2/m", "property": "orbital make-up of the electronic states", "method": {"name": "r²SCAN+rVV10, with Löwdin's projections of the states", "program": "our DFT code", "known_error": "In our tests on 61 crystals, our DFT code and VASP agreed within 0.05 eV on a centre and 1 point on a share nine times in ten, but another choice of orbitals often changes a share by 10 to 60% of itself, and typically moves a centre by 0.1 eV, or by 0.3 for an early metal's d and 0.7 for a metal's p."}, "notes": ["Our DFT code projects the states on free atoms' orbitals, made orthogonal by Löwdin's method, and our own script averages over energy, so counts and shares are approximate.", "A shell's centre is the mean energy of the middle 80% of its filled states, over all its element's atoms, and its marks are the means around their 10% and 90% points. Its count includes its share of the bonds, so a formally empty shell has one too.", "Energies are from the valence-band top, and states are counted down to −12 eV, or −17 for Rb 4p, Am 6d and Cl 3p. A shell may have gaps between its marks, so its centre is a mean and needn't be a level. Weight in a distant band can pull a mark far out, and the centre too.", "In reality the 5f states of Am are much changed by spin–orbit coupling and by correlation, which are left out, so their figures are only a rough guide.", "The shares of the highest filled and the lowest empty state are means over any states that are degenerate with them. Those within 0.3 eV can differ, since a flatter band nearby can outweigh that state.", "The rest of the states lies in shells that aren't named, such as most elements' outer s, or in no orbital, as between the atoms. Most metals' empty p shells aren't projected on, so their neighbours' counts and shares take in part of that weight.", "The d shell of Am is wide enough to take in part of the neighbours' states, so its weight in the filled states can be too high.", "These states are calculated without spin–orbit coupling, which would split Rb 4p.", "The remaining notes are on the crystal's structure and ground state.", "Nearly all the compounds of Am from which the hull is built are copies of like elements' compounds, so a missing competing phase is likelier than usual.", "A partly filled 5f shell has several states in r²SCAN, and a calculation can end in one that is up to 0.1 eV per atom above the lowest, with another gap and another ranking of the magnetic orders. An order of the 5f electrons can distort a crystal far more here than it really does: in our tests it strained a cubic one by 3.5%. In our tests against measurement, r²SCAN bound trivalent americium too weakly, by about 0.8 eV for each Am atom, and tetravalent by 0.4. So it can make americium divalent where it really isn't.", "The ground state's moments on americium are the spins alone, without the orbital moments that spin–orbit coupling brings. In trivalent americium, the usual kind, the orbital moment cancels the spin, so americium may really have no moment.", "r²SCAN puts the filled 5f levels of americium too high and the empty ones too low, so the real gap may be much wider than r²SCAN's, as it was by 1.5 to 2 eV in our tests of three dioxides.", "With spin–orbit coupling a gap in r²SCAN+rVV10 is usually too narrow, so it needn't be nearer the real one than the gap without.", "r²SCAN+rVV10 can choose the wrong magnetic order, or give one to a crystal that really has none."], "caution": "The crystal's structure or ground state is in some doubt; see the notes after the results.", "values": {"filled_shells": {"Rb 4p": {"electrons_per_atom": 6.0, "centre_eV": -9.99, "lower_mark_eV": -10.0, "upper_mark_eV": -9.9}, "Am 6d": {"electrons_per_atom": 1.9, "centre_eV": null, "lower_mark_eV": null, "upper_mark_eV": -2.6}, "Am 5f": {"electrons_per_atom": 6.2, "centre_eV": -0.65, "lower_mark_eV": -2.3, "upper_mark_eV": -0.1}, "Cl 3p": {"electrons_per_atom": 5.6, "centre_eV": -2.54, "lower_mark_eV": -3.5, "upper_mark_eV": -1.8}}, "shares_within_0.3_eV_of_the_valence_band_top_percent": {"Am 5f": 82, "Cl 3p": 16, "the rest": 1}, "shares_within_0.3_eV_of_the_conduction_band_bottom_percent": {"Am 5f": 87, "Cl 3p": 11, "the rest": 1}, "shares_of_the_highest_filled_state_percent": {"Am 5f": 75, "Cl 3p": 23, "the rest": 1}, "shares_of_the_lowest_empty_state_percent": {"Am 5f": 90, "Cl 3p": 9, "the rest": 2}}, "structure": {"cell": {"a": 13.027, "b": 7.371, "c": 7.691, "beta": 126.04}, "sites": [["Rb", "4i", 0.2537, 0, 0.7614], ["Na", "2a", 0, 0, 0], ["Am", "2d", 0, 0.5, 0.5], ["Cl", "4i", 0.2501, 0, 0.3355], ["Cl", "8j", 0.0469, 0.2511, 0.7942]], "relaxed_in": "r²SCAN+rVV10", "starting_structure": "a guess, made by putting other elements into another crystal's structure, with its cell estimated from like compounds, by learned potentials and a fit to DFT's volumes"}, "ground_state": {"method": "r²SCAN+rVV10", "program": "our DFT code", "energy_above_hull_meV_per_atom": 38, "magnetic_order": "antiferromagnetic", "kind_of_order_is_decided_in_this_method": false}, "notes_on_the_results": {"notes": ["Part of Am 6d lies far down, among the s bands, which pull its lower mark down to −14.8 eV, and can pull its centre too, which comes out at −5.78 eV, so neither is given as a value.", "The highest energy at which Rb 4p holds most of the states is −9.91 eV, and the next band begins 5.70 eV above that.", "The remaining notes are on the crystal's structure and ground state.", "The crystal's relaxation began in space group Fm-3m with 10 atoms in the primitive cell, and didn't keep that symmetry.", "The magnetic order is undecided, since a start with parallel spins from this structure ends lower.", "Against the structure on which the magnetic orders were first compared, the lowest one's relaxation strains the crystal by up to 3.0% and shifts atoms by up to 0.61 Å.", "Relaxed from the crystal's structure, a start with parallel spins ends as low or lower, so the magnetic order is in doubt."]}, "run_times": {"this_property": ["Our DFT code, r²SCAN+rVV10 single point with density of states (20 atoms, 75 k-points, 405-point k-mesh for the density of states, spin-polarised): 2.1 min on 16 vCPUs (Intel Xeon)."]}}